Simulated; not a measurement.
{"formula": "ZnSe", "space_group": "P6_3mc", "property": "point defect", "of": {"defect": "Cu on Zn's site"}, "method": {"name": "r²SCAN supercell at one k-point, searched from several starting structures in PBEsol, corrected for its size, and set against HSE06's band edges", "program": "VASP 6.6.1, with our DFT code for the band edges and the permittivity, and pydefect 0.10.1 for the correction", "known_error": "Twenty-four acceptors' levels were 0.26 eV from measured ones on average, and mostly too deep, and localised holes were up to 0.8 eV too deep; formation energies were 0.5 eV off for Schottky and Frenkel pairs, nearly all in halides, and a like calculation of neutral oxygen vacancies was 0.8 eV off."}, "notes": ["Charges from +3 to −3 were calculated, in a supercell of 48 atoms whose images lie 10.4 Å apart. There, at one mean-value k-point, away from Γ, VASP relaxed 21 defect structures with PBEsol, and then, with r²SCAN, the best at each charge that the defect held. A relaxation stops, often at its first step in the second functional, once it is predicted to gain under 4 meV more in the first or 8 meV in the second, and that gain is counted. One that runs out of steps may have up to 50 meV left. The size correction (after Kumagai and Oba) uses a static permittivity of 9.1 to 9.6 by axis.", "Where Cu has a partly filled d or f shell, its levels are less sure, since r²SCAN misplaces such a shell.", "The remaining notes are on the crystal's structure and ground state.", "The gap in r²SCAN is typically 20 to 30% too narrow, by our tests."], "caution": "Some of these results are doubtful; see the notes after them.", "values": {"host_band_gap_eV": 2.46, "stable_charges": [0, -1], "further_charges_may_be_stable": true, "transition_levels": [{"charges": "0/-1", "above_valence_band_eV": 1.1, "below_conduction_band_eV": 1.35, "kind": "hole localised at the defect"}], "formation_energy_with_fermi_level_at_valence_band_top_eV": {"0": 0.26, "-1": 1.36}, "formation_energy_with_fermi_level_in_mid_gap_eV": 0.13, "growth_for_these_energies": {"favours_the_defect": "most", "chemical_potentials_from_elements_at_0_K_eV": {"Cu": -0.14, "Zn": -1.43}, "in_equilibrium_with": ["solid CuSe from our own calculations"]}, "unpaired_electrons": {"0": 1, "-1": 0}, "capture_of_a_carrier": {"charge_before": 0, "captures": "electron", "zero_phonon_line_eV": 1.35, "relaxation_energy_eV": 0.2, "mean_phonon_energy_meV": 21, "huang_rhys_factor": 9.1, "classical_barrier_to_nonradiative_capture_eV": 1.72, "emission_peak_if_radiative_eV": 1.16, "emission_width_at_300_K_eV": 0.24}}, "measured": ["Measured on ZnSe (F-43m): defect level above the valence band 0.7 eV (for Cu, acceptor, approximate).", "Measured on ZnSe (zinc blende, F-43m): defect level above the valence band 0.75 eV (for Cu, acceptor).", "Measured on ZnSe (F-43m): defect level above the valence band 650 meV, or 0.65 eV (for Cu, acceptor).", "Measured on ZnSe (F-43m): defect level below the conduction band 1.98 eV (single crystal, for Cu, acceptor, Cu on Zn site, singly negative to neutral)."], "structure": {"cell": {"a": 4, "c": 6.57}, "sites": [["Zn", "2b", "1/3", "2/3", 0], ["Se", "2b", "1/3", "2/3", 0.374]], "relaxed_in": "r²SCAN", "starting_structure": "a measured one from the Crystallography Open Database"}, "ground_state": {"method": "r²SCAN", "program": "our DFT code", "energy_above_hull_meV_per_atom": 0, "magnetic_order": "none"}, "notes_on_the_results": {"notes": ["Aligned by the mean electrostatic potential, HSE06's valence-band top lies 0.33 eV below r²SCAN's, and its conduction-band bottom 0.21 eV above r²SCAN's, whose gap is 1.92 eV with the supercell's settings. Unless it is said below, a deep level stays put while those edges move, so its depth changes by that edge's shift.", "At the level (0/−1) the hole is localised on a single Cu (one with 4 Se neighbours). Its energy is taken from the orbital that it empties, in the distorted cell with that orbital filled, since r²SCAN would spread it out, and moves with the valence-band top from r²SCAN to HSE06. It isn't known whether the defect can turn positive, since no starting structure put a second hole into the first one's distortion.", "At a charge of −1, it has 4 Se at 2.40 Å, where Zn had 4 Se at 2.45 Å. At a charge of 0 the defect has the localised hole. 68% of its orbital is on one Cu, with 9% on one Se nearby. The Cu's 4 bonds to Se, of 2.40 Å, lengthen by between 0.02 and 0.06 Å.", "At a charge of 0 the defect can capture an electron from the conduction-band bottom, which frees 1.35 eV. The atoms then move, by 2.0 amu^½ Å in mass-weighted distance, and give 0.20 eV to phonons, so the emission peaks at 1.16 eV. Of that relaxation, 0.09 eV is the correction for the cell's size, mostly for the ions' polarisation beyond it. The motion and its forces are only those within the cell. By the forces that set off that motion, the phonons' mean energy is 21 meV, and so the Huang–Rhys factor is 9.1. That makes the band 0.15 eV wide at half its height in the cold, and 0.24 eV at 300 K. The two states' parabolas cross 1.7 eV up, which is the classical barrier to capture without light. Any error in HSE06's gap passes into these energies. Stiff modes rule the phonons' mean energy, so the Huang–Rhys factor is a lower bound. In our tests in GaN, this method's emission peaks were 0.15 to 0.9 eV too low.", "With the Fermi level less than 1.10 eV below the conduction-band bottom its energy is below zero, so it would form until it had pushed the Fermi level back.", "Only the nearest neighbours are listed, so longer bonds may be left out. HSE06 often makes so wide a gap too narrow, by a few tenths of an eV or, in the widest, by over 2 eV, so levels may lie further from one edge or both than is given, and one just inside the true gap may be missed. The edges' error also passes into the formation energies of charged states, and of those with a shallow or localised carrier.", "Another form of this crystal is 4 meV per atom lower, so this one may be unstable to a distortion that this supercell can't hold."]}, "run_times": {"this_property": ["Our DFT code, r²SCAN single point (4 atoms, 144 k-points): 6 s on 4 vCPUs (AMD EPYC).", "Our DFT code, HSE06 single point (4 atoms, 144 k-points): 9 s on 16 vCPUs (AMD EPYC).", "Our DFT code, r²SCAN single point with band energies (4 atoms, 245 k-points, bands at 4 k-points): 7 s on 4 vCPUs (AMD EPYC).", "Our DFT code, r²SCAN DFPT Γ-point phonons, permittivity and Born charges with their ground state (4 atoms, 196 k-points, further k-points of its own for the field's response): 37 s on 4 vCPUs (AMD EPYC).", "pydefect, finite-size charge corrections, 29 runs: 2 to 3 s each on 4 vCPUs, summing to 60 s.", "Its runs, timed or not, include those on the perfect crystal, and any on an element, but not those behind its hull of competing phases."]}}